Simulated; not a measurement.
{"film": "Mo", "face": "Mo(110)", "precursor": "Mo(N(CH3)2)4", "co_reactants": ["CH3CH(CH3)OH"], "about": "A calculated cycle of thermal atomic layer deposition (ALD), in growth on one face of the film itself, so it says nothing of nucleation on another material. Its values are calculated, and use a measurement only where they say so. The precursor and the process may never have been tried, and volatility wasn't calculated. * marks an adsorbed species, (g) a gas and (s) a solid. Formulas show which atoms are joined, and no multiple bonds.", "caveat": "In rev-vdW-DF2's tests of this slab with Cl, CO and an adatom, a finer k-mesh than the energies' moved an energy of adsorption by up to 0.03 eV (1.5%), a wider cell (where the site was the same) by 0.02 eV (0.8%), and more held layers by 0.02 eV (0.9%), where the percentages are of those energies' mean size.", "series": ["Thermal ALD on Mo(110) with CH3CH(CH3)OH, in which the metal's precursor changes", "Thermal ALD on Mo(110) from Mo(N(CH3)2)4, in which the co-reactant changes", "Thermal ALD from Mo(N(CH3)2)4 and CH3CH(CH3)OH, in which the film or its face changes"], "conditions": "Mo(N(CH3)2)4 at 10 Pa for 2 s, then CH3CH(CH3)OH at 100 Pa for 10 s, each followed by 5 s in vacuum.", "method": {"slab": "The slab was cut from the crystal at rev-vdW-DF2's lattice (a = 3.149 Å), and is 6.7 Å thick, with its lowest 50% of atoms held.", "dft": "Plane-wave PAW DFT in our DFT code. Each adsorbed fragment and each step was calculated alone on a slab about 11 to 14 Å wide. Learned potentials proposed poses and paths, and rev-vdW-DF2 gave the structures and the adsorbates' harmonic vibrations. r²SCAN+rVV10, optB88-vdW and RPBE are single points on those. optB88-vdW is close kin to rev-vdW-DF2, so their agreement shows little. RPBE has no dispersion, and can leave a molecule unbound on those structures, which acts as a false barrier to its landing, so its kinetics means little for bulky precursors.", "network": "The steps were listed by rule: the loss of each ligand, the scissions of small fragments, chosen transfers of H and of ligands, and the ways to volatile products. A step outside that list may be faster. A metal complex or silane that any of our cycles doses is taken only in the pose in which it lands, even where a step makes it on the face. Some have a form that is lower by 0.2 to about 2 eV, so such a step can be far too slow. A larger ligand breaks down only by the one or two routes that a rough search with the learned potential PET-MAD found easiest, and takes H in one order. That choice matters: for one Ru precursor, adding other cycles' carbon fragments cut the growth 7 to 600 times, and the precursor's own deposition thousands of times.", "rates": "Harmonic transition-state theory, on the adsorbates' own modes less a saddle's lowest, with those under 50 cm⁻¹ raised to that, and ideal gases with their full entropy. There's no tunnelling, and equivalent paths count once. Diffusion and a molecule's landing in its adsorbed state are assumed to have no barrier. An atom joins or leaves a solid, with no barrier, as a bare adatom. On a flat face a lone one usually lies well above the solid, so the last ligand may leave more easily at a real step or island. A metal atom can also do so with one of the face's O, as at a kink, and in a further run with one halogen. Either can give etching, which may or may not be real. Where DFT's layers of a compound film's own elements, or of Al or Zn, gather into islands, atoms also pass straight between those and the solids, which can speed etching as well as growth, though a step's values are a lone adatom's. Other atoms first have to leave theirs.", "simulation": "Our own mean-field rate equations, with 15 sites a nm² and nothing fitted to measurements, ran from the clean face for up to 100 cycles. Residues can go on building up for thousands, so even a growth that isn't marked as still changing may later fall, or stop. By-products never return, one with a metal, Si or B but no C or H leaves no faster than its vapour pressure in that functional allows (where it isn't also a reactant, and the calculated solids and 100 Pa of O2 can make it up; RPBE's is often many powers of ten above the others', and can give false etching), and the face keeps its structure. In a cycle, residues stay on top and block the face, and a solid that their chemical potentials favour is only noted. The precursor was also run by itself, on the steps that all its cycles on this face share, and once more with its metal's carbides, nitrides, oxides and phosphides free to grow and one atomic layer of the film within reach. Any carbon of its own can also become graphite, with no barrier, in a third such run, and in no other. In those three its own O, and its N except on a nitride, are crowded as its other fragments are. No other solid has a surface of its own, so the model can miss the growth of an oxide that ends a real window. The cycles ended sooner only where they repeated exactly, or were very slow to integrate. Any others are marked as still changing if their deposit varied by over 5% plus 0.005 atoms a nm² in the last 30, unless they swing. A swing's mean can depend on the time steps. Bare foreign adatoms that are under 1e-20 a site name no solid, unless the face also holds islands of them, or bare carbon chains.", "crowding": "A fragment's binding weakens as in DFT's layers of it, or of one with the same two or more atoms other than H, and steeply beyond the densest, which a small cell can make too sharp for a large ligand. Any other, and NH3, is raised by the layer's spreading pressure times its van der Waals footprint, and if it's volatile by at most its binding. Any attraction in DFT's layers is left out, unless single atoms gather into islands. A gas with a calculated vapour pressure counts as volatile above 1e-4 Pa, a sharp switch that can itself start or stop the growth. Only this cycle's own layers lend their curves, so another cycle on this face may crowd the same fragment differently. A molecule that may lie on top of the layer takes almost no room, so one that evaporates slowly can pile up past a layer. A metal complex's saddle is raised as its reactants are, and any other by the mean of its two sides. There are no hydrogen bonds between unlike species, so NH3 and H2O are hindered too much. In 5678 of our rev-vdW-DF2 calculations of a fragment or a saddle in a layer of another, made after this rule was chosen, the mean rise was 0.52 eV, and 0.80 eV by this rule, whose mean error was 0.50 eV (77% of the rises' mean size). 40% of those layers were of O, CO, Cl or F, and 75% on pure metals. A full layer can jam, since a step's products need their whole size in it, which can give a false lack of growth. Growth can be very sensitive to those sizes: making one residue 7% smaller cut one cycle's a hundredfold, and giving fragments that differ only in H their own sizes, in place of one, moved some onsets by over 200 K, in several functionals alike. The model also assumes that H crowds only H, that bare metal atoms crowd only each other, that a co-reactant's own O, N, halogen, Si, B, Al or Zn species crowd only each other (but for O beside a halide or oxide precursor), and that all the rest crowd each other. In DFT's layers those groups do crowd each other. The assumption stands in for a real layer's defects and for reactions on top of it, so the groups' amounts can add up to more than a real face holds. One further run has a single group. Where a layer was calculated in two cells, and its lone fragment binds more strongly in the wider one than in the narrower, that gain is left out, as is any smaller repulsion."}, "checks_against_measurements": ["This model missed our pass mark against published processes (70% of each outcome right, and temperatures within 50 K, better than guessing their median and 75% in order). So did an earlier version, whose cases guided its changes. It ran at its own doses, on flat faces, and is fitted to no case, but wasn't built blind to any. Growth counted, self-limited or not, at any temperature that the paper tried, unless one foreign solid stayed favoured. The figures are rev-vdW-DF2's. Its new cases are too few for a pass. Of 6 processes that grew the metal, it grew it in 3, but all of those are just old cases with one more dose. In 6 that grew an oxide or a nitride, it grew no metal, but nothing else either. For 7 precursors, its temperatures of decomposition were a mean 219 K from the published ones (42% of the absolute temperature; +162 K with its sign), or 120 K (23%; +40 K) if their carbon can become graphite, against 85 K for guessing their median. Many of the published ones are only upper bounds, and one is disputed. On the old cases, which are no test of the changes, it grew the metal in 19 of the 24 that did (RPBE in 4, and rev-vdW-DF2 in 2 if every adsorbate crowds every other), and wrongly in 3 of the 11 that didn't. It was off by 78 K (16%; +58 K) in 18 lowest reported temperatures of growth, against 47 K for guessing, and by 267 K (50%; +255 K) in 8 of decomposition, or 126 K (24%; +37 K) with graphite, against 86 K. Temperatures outside 50 to 650 °C count as those ends, and without graphite 9 of the 15 precursors didn't decompose below 650 °C. Most of the processes that grew the metal burn the ligands of Ru, Rh or Ir, and none confirms the model's growth from a chloride, or of a silicide or an aluminide.", "Against the tabulated enthalpies of 26 whole reactions of 12 precursors (halides, carbonyls and RuO₄), for each molecule of precursor, the mean absolute error was 1.57 eV (47% of the mean size) in rev-vdW-DF2, 1.59 (47%) in r²SCAN+rVV10, 1.94 (57%) in optB88-vdW and 1.76 (52%) in RPBE. Every one was too far uphill in every method, so the methods' spread doesn't show this error. VASP repeated three of them in all but RPBE, and was a further 0.05 to 0.36 eV uphill (2% to 13% of the error). In rev-vdW-DF2, 93 differences between them of over 0.3 eV (5.1 on average) were 15% off, and 95% had the right sign. So rev-vdW-DF2 missed our pass mark (0.5 eV and 15%). For 3 that burn two precursors' ligands, the mean absolute error was 5.53 eV (8.9% of the mean size) in rev-vdW-DF2, 4.46 (7.1%) in r²SCAN+rVV10, 5.67 (9.1%) in optB88-vdW and 4.88 (7.8%) in RPBE. So rev-vdW-DF2 missed our pass mark (the same).", "Against 15 barriers of small molecules on Ru, Rh, Ir and NiAl, derived from measurements (three are those of functionals that match molecular beams, one of them RPBE), the mean absolute error was 0.41 eV (46% of the mean size) in rev-vdW-DF2, 0.50 (55%) in r²SCAN+rVV10, 0.35 (39%) in optB88-vdW and 0.16 (18%) in RPBE. On average rev-vdW-DF2 put the 7 from the gas 0.56 eV (77%) too low, the 5 splittings on the surface 0.29 eV (31%) too low and the 3 recombinations 0.28 eV (22%) too high. In rev-vdW-DF2, 29 differences between them of over 0.2 eV (0.87 on average) were 58% off, and 86% had the right sign. So rev-vdW-DF2 missed our pass mark (0.2 eV and 25%, with differences under 50% off and 85% right in sign). RPBE met it. Trends between faces are barely tested. No measured case had a halogen, a precursor or a large ligand, or was on Mo or a silicide.", "Against 9 binding energies of H, O and small molecules on Ru, Rh and Ir, derived from measurements, the mean absolute error was 0.33 eV (29% of the mean size) in rev-vdW-DF2, 0.49 (43%) in r²SCAN+rVV10, 0.33 (29%) in optB88-vdW and 0.29 (25%) in RPBE. In rev-vdW-DF2, all of them were too strong. RPBE's error is mostly that of NH₃ and two alkanes, which it binds too weakly or not at all. In rev-vdW-DF2, 7 differences between them of over 0.2 eV (0.61 on average) were 25% off, and 100% had the right sign. So rev-vdW-DF2 missed our pass mark (0.2 eV and 25%, with differences under 50% off and 85% right in sign). Trends between faces are barely tested. No measured case had a halogen, a precursor or a large ligand, or was on Mo or a compound."], "this_network": {"fragments": 77, "steps": {"with a saddle": 120, "with no saddle on their lowest proposed path": 2, "with an estimated top": 3}, "layers": 17}, "how_steps_are_given": "Each functional's list is the reaction energy and the barrier (electronic, in eV), and log10 of the rate constant per second at 200, 300 and 400 °C. All are for the bare face, and count from reactants that lie apart, so crowding changes them. A rate is the constant times each reactant's coverage, and a landing's is for one site at its dose's pressure. The bonds and the prefactor are rev-vdW-DF2's, and the prefactor goes with the electronic barrier at 300 °C. The lists of fastest steps rank only scissions, chosen transfers and desorption, and not additions or most other reverse steps, which may be faster.", "cycle": {"simulation": "rev-vdW-DF2's at 400 °C", "outcome": "no growth of Mo, with solid MoC favoured", "route": "A closed route for one unit of film, which doesn't run at any useful rate. It's pieced together from the commonest steps in any of that simulation's cycles, with a preference for taking up a co-reactant and for ordinary by-products.", "net": {"reaction": "Mo(N(CH3)2)4(g) + 2 CH3CH(CH3)OH(g) → Mo(s) + 2 CH3C(CH3)O(g) + 4 HN(CH3)2(g)", "electronic energy, and free energy at 200, 300 and 400 °C with each gas at 1 bar, in eV": {"rev-vdW-DF2": [-0.17, -2.67, -3.16, -3.65], "r²SCAN+rVV10": [-0.07, -2.57, -3.06, -3.55], "optB88-vdW": [0.07, -2.43, -2.92, -3.41], "RPBE": [-0.99, -3.49, -3.98, -4.47]}, "agreement": "The functionals agree on the sign at 300 °C, where they differ by up to 1.06 eV, or 32% of its mean size.", "by_other_methods": {"about": "Enthalpy at 298 K, partly from measurement. The gases and the solid's free atoms are in each method, in Gaussians, with rev-vdW-DF2's vibrations. The atoms condense by their elements' measured enthalpies of sublimation (CRC Handbook, 2000), and a compound forms from its elements in rev-vdW-DF2. It has no spin–orbit coupling, whose lowering of a heavy atom would put deposition further downhill. No rate or simulation uses it. Against the tabulated enthalpies of 12 reductions of gaseous halides and oxides by H₂, the mean absolute error was 0.46 eV (20% of the mean size) in ωB97M-V, 0.55 (23%) in ωB97M(2) and 0.35 (15%) in CCSD(T). So ωB97M-V missed our pass mark (0.5 eV and 15%). On the 26 reactions by which the slabs' methods were checked, the mean absolute error was 0.72 eV (21% of the mean size) in ωB97M-V, 0.85 (25%) in ωB97M(2) and 0.32 (9.4%) in CCSD(T). On the 3 that burn ligands, the mean absolute error was 1.68 eV (2.7% of the mean size) in ωB97M-V, 1.68 (2.7%) in ωB97M(2) and 0.32 (2.1%) in CCSD(T) (on the 1 that gave a value). No scored case had Rh or Ir.", "enthalpy_at_25_°C_eV": {"CCSD(T)": -0.86, "ωB97M-V": -1.22, "ωB97M(2)": -0.75}}}, "doses": [{"dose": "Mo(N(CH3)2)4", "sum": "Mo(N(CH3)2)4(g) + 4 H* → Mo(s) + 4 HN(CH3)2(g)", "steps": [{"step": "Mo(N(CH3)2)4(g) → Mo(N(CH3)2)4*", "rev-vdW-DF2": [-4.01, 0.0, 3.7, 3.6, 3.6], "r²SCAN+rVV10": [-4.4, 0.0, 3.7, 3.6, 3.6], "optB88-vdW": [-3.98, 0.0, 3.7, 3.6, 3.6], "RPBE": [-0.48, 0.0, -0.5, -1.3, -1.8]}, {"step": "Mo(N(CH3)2)4* → Mo(N(CH3)2)3* + N(CH3)2*", "rev-vdW-DF2": [-1.55, 0.05, 12.4, 12.5, 12.6], "r²SCAN+rVV10": [-1.57, 0.05, 12.4, 12.5, 12.5], "optB88-vdW": [-1.57, 0.04, 12.5, 12.6, 12.6], "RPBE": [-2.1, 0.0, 13.0, 13.1, 13.1], "bonds_at_the_saddle": "Mo–N 2.77 Å", "log10_prefactor": 12.9}, {"step": "Mo(N(CH3)2)3* → Mo(N(CH3)2)2* + N(CH3)2*", "rev-vdW-DF2": [-0.82, 0.54, 7.4, 8.4, 9.0], "r²SCAN+rVV10": [-0.87, 0.54, 7.3, 8.3, 9.0], "optB88-vdW": [-0.78, 0.54, 7.3, 8.3, 9.0], "RPBE": [-0.64, 0.5, 7.8, 8.7, 9.3], "bonds_at_the_saddle": "Mo–N 2.90 Å", "log10_prefactor": 13.1}, {"step": "Mo(N(CH3)2)2* → Mo(N(CH3)2)* + N(CH3)2*", "rev-vdW-DF2": [0.57, 0.98, 3.0, 4.8, 6.0], "r²SCAN+rVV10": [0.59, 1.0, 2.8, 4.6, 5.9], "optB88-vdW": [0.59, 0.99, 2.9, 4.7, 6.0], "RPBE": [0.6, 1.04, 2.4, 4.3, 5.6], "bonds_at_the_saddle": "Mo–N 2.90 Å", "log10_prefactor": 13.4}, {"step": "Mo(N(CH3)2)* + H* → Mo* + HN(CH3)2*", "note": "Its top is the highest of several saddles.", "rev-vdW-DF2": [0.62, 1.25, 0.4, 2.7, 4.4], "r²SCAN+rVV10": [0.67, 1.32, -0.4, 2.1, 3.8], "optB88-vdW": [0.6, 1.29, 0.0, 2.4, 4.1], "RPBE": [0.41, 1.19, 1.0, 3.2, 4.8], "bonds_at_the_saddle": "Mo–N 2.22 Å, N–H 1.40 Å", "log10_prefactor": 13.7}, {"step": "N(CH3)2* + H* → HN(CH3)2*", "times": "3", "rev-vdW-DF2": [0.75, 1.58, -3.5, -0.5, 1.6], "r²SCAN+rVV10": [0.82, 1.67, -4.5, -1.4, 0.8], "optB88-vdW": [0.72, 1.6, -3.8, -0.8, 1.4], "RPBE": [0.48, 1.53, -3.0, -0.1, 1.9], "bonds_at_the_saddle": "N–H 1.37 Å", "log10_prefactor": 13.3}, {"step": "HN(CH3)2* → HN(CH3)2(g)", "times": "4", "rev-vdW-DF2": [1.31, 1.31, 3.7, 6.0, 7.5], "r²SCAN+rVV10": [1.44, 1.44, 2.3, 4.8, 6.5], "optB88-vdW": [1.35, 1.35, 3.3, 5.6, 7.2], "RPBE": [0.48, 0.48, 12.6, 13.1, 13.1], "log10_prefactor": 17.5}, {"step": "Mo* → Mo(s)", "reaction_energy_eV": {"rev-vdW-DF2": -1.12, "r²SCAN+rVV10": -1.18, "optB88-vdW": -1.03, "RPBE": -0.99}}]}, {"dose": "CH3CH(CH3)OH", "sum": "2 CH3CH(CH3)OH(g) → 2 CH3C(CH3)O(g) + 4 H*", "steps": [{"step": "CH3CH(CH3)OH(g) → CH3CH(CH3)OH*", "times": "2", "rev-vdW-DF2": [-1.03, 0.0, 5.0, 5.0, 4.9], "r²SCAN+rVV10": [-1.19, 0.0, 5.0, 5.0, 4.9], "optB88-vdW": [-1.08, 0.0, 5.0, 5.0, 4.9], "RPBE": [-0.13, 0.0, 2.0, 1.9, 1.9]}, {"step": "CH3CH(CH3)OH* → CH3CH(CH3)O* + H*", "times": "2", "rev-vdW-DF2": [-1.58, 0.28, 11.7, 12.0, 12.1], "r²SCAN+rVV10": [-1.7, 0.29, 11.6, 11.9, 12.1], "optB88-vdW": [-1.6, 0.3, 11.5, 11.8, 12.0], "RPBE": [-1.34, 0.37, 10.8, 11.2, 11.5], "bonds_at_the_saddle": "O–H 1.18 Å", "log10_prefactor": 14.4}, {"step": "CH3CH(CH3)O* → CH3C(CH3)O* + H*", "times": "2", "rev-vdW-DF2": [0.02, 0.81, 5.9, 7.1, 8.0], "r²SCAN+rVV10": [-0.02, 0.83, 5.6, 6.9, 7.8], "optB88-vdW": [0.09, 0.9, 4.9, 6.2, 7.3], "RPBE": [0.21, 0.97, 4.2, 5.7, 6.8], "bonds_at_the_saddle": "C–H 1.57 Å", "log10_prefactor": 14.2}, {"step": "CH3C(CH3)O* → CH3C(CH3)O(g)", "times": "2", "rev-vdW-DF2": [1.91, 1.91, -1.8, 1.7, 4.1], "r²SCAN+rVV10": [2.15, 2.15, -4.3, -0.3, 2.4], "optB88-vdW": [1.95, 1.95, -2.1, 1.4, 3.9], "RPBE": [0.7, 0.7, 11.2, 12.4, 13.1], "log10_prefactor": 18.6}]}]}, "competing_reactions": {"fastest_steps_of_each_reactant_and_ligand": {"Mo(N(CH3)2)4*": [{"step": "Mo(N(CH3)2)4* → Mo(N(CH3)2)3* + N(CH3)2*", "values": "as above"}, {"step": "Mo(N(CH3)2)4* → Mo(CH3NCH2)(N(CH3)2)3* + H*", "rev-vdW-DF2": [-1.2, 0.39, 10.0, 10.6, 10.9], "r²SCAN+rVV10": [-1.3, 0.44, 9.6, 10.2, 10.6], "optB88-vdW": [-1.07, 0.45, 9.4, 10.0, 10.5], "RPBE": [-1.12, 0.21, 11.9, 12.1, 12.3], "bonds_at_the_saddle": "C–H 1.51 Å", "log10_prefactor": 14.0}, {"step": "Mo(N(CH3)2)4* + H* → Mo(N(CH3)2)3* + HN(CH3)2*", "rev-vdW-DF2": [-0.8, 1.39, -1.6, 1.0, 2.8], "r²SCAN+rVV10": [-0.75, 1.47, -2.4, 0.3, 2.2], "optB88-vdW": [-0.86, 1.42, -2.0, 0.6, 2.5], "RPBE": [-1.62, 1.33, -1.0, 1.5, 3.2], "bonds_at_the_saddle": "Mo–N 2.28 Å, N–H 1.35 Å", "log10_prefactor": 13.2}, {"step": "Mo(N(CH3)2)4* → Mo(N(CH3)2)4(g)", "rev-vdW-DF2": [4.01, 4.01, -20.4, -13.1, -7.9], "r²SCAN+rVV10": [4.4, 4.4, -24.6, -16.5, -10.9], "optB88-vdW": [3.98, 3.98, -20.1, -12.8, -7.7], "RPBE": [0.48, 0.48, 13.0, 13.1, 13.1], "log10_prefactor": 22.2}], "CH3CH(CH3)OH*": [{"step": "CH3CH(CH3)OH* → CH3CH(CH3)O* + H*", "values": "as above"}, {"step": "CH3CH(CH3)OH* → CH3CH(CH3)OH(g)", "rev-vdW-DF2": [1.03, 1.03, 6.5, 8.3, 9.5], "r²SCAN+rVV10": [1.19, 1.19, 4.8, 6.8, 8.2], "optB88-vdW": [1.08, 1.08, 5.9, 7.8, 9.1], "RPBE": [0.13, 0.13, 13.0, 13.1, 13.1], "log10_prefactor": 17.3}, {"step": "CH3CH(CH3)OH* → CH3CH(CH2)OH* + H*", "rev-vdW-DF2": [-0.52, 0.69, 6.6, 7.6, 8.3], "r²SCAN+rVV10": [-0.64, 0.69, 6.6, 7.6, 8.3], "optB88-vdW": [-0.44, 0.77, 5.8, 6.9, 7.7], "RPBE": [-0.16, 0.97, 3.6, 5.1, 6.2], "bonds_at_the_saddle": "C–H 1.54 Å", "log10_prefactor": 13.7}], "N(CH3)2*": [{"step": "N(CH3)2* → CH3NCH2* + H*", "rev-vdW-DF2": [-0.8, 0.67, 7.1, 8.1, 8.8], "r²SCAN+rVV10": [-0.91, 0.65, 7.3, 8.3, 8.9], "optB88-vdW": [-0.7, 0.78, 5.9, 7.1, 8.0], "RPBE": [-0.68, 0.76, 6.1, 7.3, 8.1], "bonds_at_the_saddle": "C–H 1.40 Å", "log10_prefactor": 14.0}]}, "the_precursor_alone": {"about": "One dose and purge of the precursor on the clean face at 400 °C, in rev-vdW-DF2's simulation.", "gases_given_off_less_taken_up_per_nm2": {"H2(g)": 12, "Mo(N(CH3)2)4(g)": -1.0, "N2(g)": 0.11}, "left_on_each_nm2": {"N*": 3.9, "C2*": 3.8, "C*": 0.65}, "one_of_its_routes": "Mo(N(CH3)2)4(g) → Mo(s) + 12 H2(g) + 4 C2* + 4 N*", "steps": [{"step": "Mo(N(CH3)2)4(g) → Mo(N(CH3)2)4*", "values": "as above"}, {"step": "Mo(N(CH3)2)4* → Mo(N(CH3)2)3* + N(CH3)2*", "values": "as above"}, {"step": "Mo(N(CH3)2)3* → Mo(N(CH3)2)2* + N(CH3)2*", "values": "as above"}, {"step": "Mo(N(CH3)2)2* → Mo(CH3NCH2)(N(CH3)2)* + H*", "rev-vdW-DF2": [-0.77, 0.82, 5.5, 6.7, 7.5], "r²SCAN+rVV10": [-0.88, 0.84, 5.3, 6.5, 7.4], "optB88-vdW": [-0.64, 0.95, 4.1, 5.6, 6.6], "RPBE": [-0.55, 1.03, 3.3, 4.9, 6.0], "bonds_at_the_saddle": "C–H 1.37 Å", "log10_prefactor": 13.9}, {"step": "Mo(CH3NCH2)(N(CH3)2)* → Mo(N(CH3)2)* + CH3NCH2*", "rev-vdW-DF2": [0.54, 0.98, 2.6, 4.5, 5.8], "r²SCAN+rVV10": [0.56, 1.04, 2.1, 4.0, 5.3], "optB88-vdW": [0.53, 0.95, 2.9, 4.7, 6.0], "RPBE": [0.47, 0.94, 3.2, 4.9, 6.1], "bonds_at_the_saddle": "Mo–N 2.92 Å", "log10_prefactor": 13.1}, {"step": "Mo(N(CH3)2)* → Mo* + N(CH3)2*", "rev-vdW-DF2": [-0.13, 0.48, 7.9, 8.7, 9.4], "r²SCAN+rVV10": [-0.15, 0.46, 8.1, 9.0, 9.5], "optB88-vdW": [-0.12, 0.48, 7.9, 8.7, 9.3], "RPBE": [-0.07, 0.55, 7.1, 8.1, 8.8], "bonds_at_the_saddle": "Mo–N 2.54 Å", "log10_prefactor": 13.0}, {"step": "N(CH3)2* → CH3NCH2* + H*", "times": "3", "values": "as above"}, {"step": "CH3NCH2* → CH3NCH* + H*", "times": "4", "rev-vdW-DF2": [-0.65, 0.35, 10.7, 11.2, 11.5], "r²SCAN+rVV10": [-0.75, 0.35, 10.7, 11.2, 11.5], "optB88-vdW": [-0.62, 0.38, 10.4, 10.9, 11.3], "RPBE": [-0.59, 0.38, 10.4, 10.9, 11.3], "bonds_at_the_saddle": "C–H 1.55 Å", "log10_prefactor": 14.3}, {"step": "CH3NCH* → CH3N* + CH*", "times": "4", "rev-vdW-DF2": [-1.0, 0.79, 5.2, 6.6, 7.6], "r²SCAN+rVV10": [-1.09, 0.85, 4.6, 6.1, 7.2], "optB88-vdW": [-1.04, 0.75, 5.6, 7.0, 7.9], "RPBE": [-1.05, 0.79, 5.2, 6.6, 7.6], "bonds_at_the_saddle": "C–N 1.96 Å", "log10_prefactor": 13.5}, {"step": "CH3N* → CH2N* + H*", "times": "4", "rev-vdW-DF2": [-0.17, 0.48, 8.4, 9.0, 9.5], "r²SCAN+rVV10": [-0.22, 0.47, 8.4, 9.0, 9.5], "optB88-vdW": [-0.12, 0.54, 7.6, 8.4, 9.0], "RPBE": [-0.05, 0.58, 7.2, 8.1, 8.7], "bonds_at_the_saddle": "C–H 1.56 Å", "log10_prefactor": 13.2}, {"step": "CH2N* → HCN* + H*", "times": "4", "rev-vdW-DF2": [-0.71, 0.38, 10.4, 10.9, 11.2], "r²SCAN+rVV10": [-0.86, 0.31, 11.2, 11.5, 11.8], "optB88-vdW": [-0.62, 0.48, 9.3, 10.0, 10.5], "RPBE": [-0.59, 0.49, 9.3, 9.9, 10.4], "bonds_at_the_saddle": "C–H 1.35 Å", "log10_prefactor": 14.2}, {"step": "HCN* → CN* + H*", "times": "4", "rev-vdW-DF2": [-0.12, 1.12, 2.9, 4.8, 6.1], "r²SCAN+rVV10": [-0.18, 1.14, 2.7, 4.6, 5.9], "optB88-vdW": [-0.11, 1.14, 2.7, 4.6, 5.9], "RPBE": [-0.08, 1.16, 2.5, 4.4, 5.8], "bonds_at_the_saddle": "C–H 1.65 Å", "log10_prefactor": 14.6}, {"step": "CN* → C* + N*", "times": "4", "rev-vdW-DF2": [-0.51, 1.45, -1.8, 0.8, 2.7], "r²SCAN+rVV10": [-0.58, 1.51, -2.5, 0.3, 2.2], "optB88-vdW": [-0.52, 1.43, -1.6, 1.0, 2.8], "RPBE": [-0.43, 1.41, -1.4, 1.2, 3.0], "bonds_at_the_saddle": "C–N 1.88 Å", "log10_prefactor": 13.6}, {"step": "CH* → C* + H*", "times": "4", "rev-vdW-DF2": [-0.01, 1.11, 2.3, 4.2, 5.5], "r²SCAN+rVV10": [-0.03, 1.18, 1.5, 3.5, 4.9], "optB88-vdW": [0.04, 1.17, 1.6, 3.6, 5.0], "RPBE": [0.16, 1.24, 0.9, 3.0, 4.5], "bonds_at_the_saddle": "C–H 1.53 Å", "log10_prefactor": 13.9}, {"step": "2 C* → C2*", "times": "4", "rev-vdW-DF2": [-0.13, 1.65, -4.3, -1.3, 0.9], "r²SCAN+rVV10": [-0.1, 1.72, -5.0, -1.9, 0.4], "optB88-vdW": [-0.21, 1.57, -3.5, -0.6, 1.4], "RPBE": [-0.35, 1.39, -1.5, 1.1, 2.8], "bonds_at_the_saddle": "C–C 2.06 Å", "log10_prefactor": 13.2}, {"step": "2 H* → H2*, with no saddle by assumption", "times": "12", "note": "Many starts of H2* fell apart as they relaxed on the learned potential PET-MAD, so the simulation lets it split and rejoin with no saddle, beside any path that has one. DFT didn't test that.", "reaction_energy_eV": {"rev-vdW-DF2": 1.01, "r²SCAN+rVV10": 1.13, "optB88-vdW": 0.99, "RPBE": 0.95}}, {"step": "H2* → H2(g)", "times": "12", "rev-vdW-DF2": [0.4, 0.4, 10.5, 11.1, 11.6], "r²SCAN+rVV10": [0.49, 0.49, 9.5, 10.3, 10.9], "optB88-vdW": [0.35, 0.35, 11.0, 11.6, 11.9], "RPBE": [0.21, 0.21, 12.6, 12.8, 13.0], "log10_prefactor": 14.7}, {"step": "Mo* → Mo(s)", "values": "as above"}]}, "by_thermodynamics": {"about": "Each reactant's most favourable overall reaction by itself or with the film, whatever its rate, among the calculated solids and this network's gases, by rev-vdW-DF2's free energy at 300 °C.", "Mo(N(CH3)2)4": {"reaction": "23 Mo(s) + Mo(N(CH3)2)4(g) → 8 Mo2C(s) + 4 Mo2N(s) + 12 H2(g)", "electronic energy, and free energy at 200, 300 and 400 °C with each gas at 1 bar, in eV": {"rev-vdW-DF2": [-6.61, -15.47, -16.73, -18.03], "r²SCAN+rVV10": [-4.98, -13.84, -15.09, -16.4], "optB88-vdW": [-6.14, -14.99, -16.25, -17.55], "RPBE": [-2.38, -11.24, -12.49, -13.79]}, "agreement": "The functionals agree on the sign at 300 °C, where they differ by up to 4.24 eV, or 28% of its mean size."}, "CH3CH(CH3)OH": {"reaction": "13/2 Mo(s) + CH3CH(CH3)OH(g) → 3 Mo2C(s) + 1/2 MoO2(s) + 4 H2(g)", "electronic energy, and free energy at 200, 300 and 400 °C with each gas at 1 bar, in eV": {"rev-vdW-DF2": [-1.43, -3.79, -4.09, -4.41], "r²SCAN+rVV10": [-0.98, -3.34, -3.64, -3.96], "optB88-vdW": [-1.47, -3.83, -4.13, -4.45], "RPBE": [-0.16, -2.52, -2.82, -3.14]}, "agreement": "The functionals agree on the sign at 300 °C, where they differ by up to 1.31 eV, or 36% of its mean size."}}, "decomposition_in_the_gas": {"method": "Single points in Gaussian bases in our DFT code, on PBE0-D3(BJ) structures, for the single steps that a search with the learned potential OrbMol-v2 found likeliest. Saddles have transition-state theory's rates, and bonds that break without one a ceiling, from rejoining at every collision. The rates are for 10 Pa of the vapour in 100 Pa of N2, and are forward ones alone, so less is lost where the products rejoin. Surfaces, chains and routes of several steps aren't counted, and can be far faster. Against 5 measured rates of silanes' and aluminium alkyls' eliminations at high pressure, the rates were off by a mean factor of 18.1 in ωB97M-V, 19.8 in PBE0-D3(BJ) and 86.0 in r²SCAN-D4. As free-energy barriers, in ωB97M-V, 8 differences between them of over 0.2 eV (0.68 on average) were 29% off, and 100% had the right sign. So ωB97M-V missed our pass mark (tenfold, with differences under 50% off and 85% right in sign). No transition metal's rate was checked, nor the slowing at low pressure. These rates aren't in the simulation.", "Mo(N(CH3)2)4": {"fastest_at_400_°C": "Mo(N(CH3)2)4 → Mo(N(CH3)2)3(CH3N) + CH3", "log10 of a ceiling on the calculated channels' forward rate per second at 200, 300 and 400 °C": {"ωB97M-V": [-1.0, 2.5, 5.1], "PBE0-D3(BJ)": [0.7, 4.1, 6.2], "r²SCAN-D4": [4.8, 6.6, 6.8], "ωB97M(2)": [0.7, 4.1, 6.2]}}, "CH3CH(CH3)OH": {"fastest_at_400_°C": "CH3CH(CH3)OH → CH3CHCH2 + H2O", "log10 of the calculated channels' forward rate per second at 200, 300 and 400 °C": {"ωB97M-V": [-16.1, -10.9, -7.3], "PBE0-D3(BJ)": [-15.7, -10.5, -6.9], "r²SCAN-D4": [-14.0, -9.2, -5.6], "ωB97M(2)": [-16.6, -11.3, -7.6], "CCSD(T)": [-16.9, -11.6, -7.8]}}}}, "simulated_growth": {"about": "Simulated every 25 °C. Growth is the metal's atoms a nm² in the last cycle, and counts from 0.15. It's unlimited, as in chemical vapour deposition, if it's over 30 or if a dose of the precursor by itself still deposits over a quarter as much after 200 to 1,900 s of it, on the shared steps, which lack any traps or routes that this cycle's add. That deposit may then still be changing, by tenfold or more. What one reactant deposits otherwise is named at about that share, and etching is a net loss of the metal. Such rates assume an endless supply of gas. Self-limited growth needn't be saturated, since the cycle may clear the residues that stop a reactant by itself. A window is where growth is self-limited, the metal's share of the deposit is within 9 at.% of the film's, the precursor doesn't go on depositing with its residues, and no foreign solid is named. One is named only if it's favoured at the end of every dose (in unlimited growth, of the precursor's), among the elements and the incomplete set of compounds, nearly all binary, that were calculated. The face also has to hold over one atom a nm² of each of its foreign elements, even if only in whole ligands, so a solid may be favoured within a window too. Of several, the one that gains most for each of its atoms is named, though another may be more stable. All four functionals put every checked deposition from a halide, a carbonyl or RuO4 too far uphill, by about half of its enthalpy's mean size, so a lack of growth, or etching, may be false even where they agree.", "doubt": "The precursor's carbon has no sink in the model's main runs, so any that stays shuts the face, and limits the growth by assumption. A lack of deposition by the precursor alone, or a window's upper end, is therefore no sign that it's stable. In the other limit, if its carbon can also become graphite with no barrier, which may be too easy, the precursor alone first goes on depositing at 525 °C in rev-vdW-DF2. Only bare C atoms and chains become graphite, so any other fragments can jam the face, and delay that by over 100 K.", "rev-vdW-DF2": {"outcomes": {"50 to 350 °C": "no growth of Mo, with solid C favoured", "375 to 500 °C": "no growth of Mo, with solid MoC favoured", "525 to 650 °C": "no growth of Mo, with solid C favoured"}, "°C": [100, 150, 200, 250, 300, 350, 400], "Mo in a cycle": [0, 0, 0, 0, 0, 0, 0], "Mo from the precursor alone, with no sink for its carbon": [0, 0, 0, 0, 0, 0, 0], "Mo from the precursor alone, if its residues can form solids, and its carbon graphite, with no barrier": [0.0064, 0, 0, 0, 0, 0, 0], "C left in broken ligands by its first dose": [9.6, 9.5, 8.9, 8.9, 8.8, 8.6, 8.3], "at_400_°C_where_the_cycles_give_no_growth": {"left_on_each_nm2": {"C2*": 3.9, "N*": 3.0, "C*": 0.92}, "most_limiting_step": "The face is still slowly filling with C, of which the doses remove less than they bring."}}, "r²SCAN+rVV10": {"outcomes": {"50 °C": "no growth of Mo, with solid MoC favoured", "75 to 425 °C": "no growth of Mo, with solid C favoured", "450 to 525 °C": "no growth of Mo, with solid MoC favoured", "550 to 650 °C": "no growth of Mo, with solid C favoured"}, "°C": [100, 150, 200, 250, 300, 350, 400], "Mo in a cycle": [0, 0, 0, 0, 0, 0, 0], "Mo from the precursor alone, with no sink for its carbon": [0, 0, 0, 0, 0, 0, 0], "Mo from the precursor alone, if its residues can form solids, and its carbon graphite, with no barrier": [0, 0, 0, 0, 0, 0, 0], "C left in broken ligands by its first dose": [8.2, 11, 9.1, 8.9, 8.9, 8.8, 8.7], "at_400_°C_where_the_cycles_give_no_growth": {"left_on_each_nm2": {"C2*": 4.2, "N*": 3.1, "C*": 0.34}, "most_limiting_step": "The face is still slowly filling with C, of which the doses remove less than they bring."}}, "optB88-vdW": {"outcomes": {"50 to 650 °C": "no growth of Mo, with solid C favoured"}, "°C": [100, 150, 200, 250, 300, 350, 400], "Mo in a cycle": [0, 0, 0, 0, 0, 0, 0], "Mo from the precursor alone, with no sink for its carbon": [0, 0, 0, 0, 0, 0, 0], "Mo from the precursor alone, if its residues can form solids, and its carbon graphite, with no barrier": [0.027, 0, 0, 0, 0, 0, 0], "C left in broken ligands by its first dose": [10, 9.2, 8.9, 8.9, 8.8, 8.6, 8.1], "at_400_°C_where_the_cycles_give_no_growth": {"left_on_each_nm2": {"C2*": 3.7, "N*": 3.1, "C*": 1.1}, "most_limiting_step": "The face is still slowly filling with C, of which the doses remove less than they bring."}}, "RPBE": {"outcomes": {"50 to 650 °C": "no growth of Mo, with solid Mo2C favoured"}, "°C": [100, 150, 200, 250, 300, 350, 400], "Mo in a cycle": [0, 0, 0, 0, 0, 0, 0], "Mo from the precursor alone, with no sink for its carbon": [0, 0, 0, 0, 0, 0, 0], "Mo from the precursor alone, if its residues can form solids, and its carbon graphite, with no barrier": [0, 0, 0, 0, 0, 0, 0], "C left in broken ligands by its first dose": [2.9, 2.5, 2.5, 2.6, 2.0, 1.5, 1.1], "at_400_°C_where_the_cycles_give_no_growth": {"left_on_each_nm2": {"C2*": 2.6, "N*": 1.3, "O*": 0.89, "C*": 0.14}, "most_limiting_step": "The face is still slowly filling with C and N, of which the doses remove less than they bring."}}, "rev-vdW-DF2, if every adsorbate crowds every other": {"50 °C": "no growth of Mo, with solid MoC favoured", "75 to 375 °C": "no growth of Mo, with solid C favoured", "400 to 650 °C": "no growth of Mo, with solid MoC favoured"}}, "one_simulated_cycle": {"about": "Cycle 100 of rev-vdW-DF2's simulation at 400 °C, on each nm². Only the largest amounts are given.", "doses": [{"dose": "Mo(N(CH3)2)4", "gases_given_off_less_taken_up": {"H2(g)": 0.0061}, "left_after_its_purge": {"C2*": 3.9, "N*": 3.0, "C*": 0.91}}, {"dose": "CH3CH(CH3)OH", "gases_given_off_less_taken_up": {"H2(g)": 0.81, "CH3CH(CH3)OH(g)": -0.81, "CH3C(CH3)O(g)": 0.81}, "left_after_its_purge": {"C2*": 3.9, "N*": 3.0, "C*": 0.92}}], "atoms_still_piling_up_in_each_cycle": {"C": 0.005}}, "simulated_window_up_to_400_°C": {"rev-vdW-DF2": "none", "r²SCAN+rVV10": "none", "optB88-vdW": "none", "RPBE": "none", "agreement": "No functional has one.", "rev-vdW-DF2, if every adsorbate crowds every other": "none"}}